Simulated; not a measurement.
{"formula": "Ba2NiWO6", "space_group": "Fm-3m", "property": "sound speeds, the Debye temperature, and rough estimates of the thermal conductivity", "method": {"name": "Christoffel's equation for sound, starting from the crystal as relaxed in optB86b-vdW", "program": "VASP 6.6.1", "run_in": "optB86b-vdW", "by_quantity": ["Debye temperature, longitudinal speed of sound, transverse speed of sound: optB86b-vdW, from the elastic constants"], "in_general": "The elastic constants, from strained cells in the ground state's own method, give the speeds and the Debye temperature. Cahill's model gives the conductivity of a glass, and Slack's formula a rough one for the crystal, with no scattering calculated and the anharmonicity guessed from Poisson's ratio. In our test on 51 measured crystals, with r²SCAN's elastic constants, Slack's was typically off by a factor of 2.6, either way. The ground state's own program gives the stresses. Our own scripts fit the elastic constants to them, and apply the published formulas."}, "values": {"longitudinal_sound_speed_of_a_polycrystal_in_km/s": 5.52, "shear_sound_speed_of_a_polycrystal_in_km/s": 3.06, "Debye_mean_of_the_sound_speeds_in_km/s": 3.4, "highest_sound_speed_in_any_direction_in_km/s": 5.72, "lowest_sound_speed_in_any_direction_in_km/s": 2.72, "acoustic_impedance_of_a_polycrystal_in_MRayl": 42.9, "Debye_temperature_from_the_elastic_constants_in_K": 430, "least_lattice_thermal_conductivity_at_300_K_by_Cahill's_model_in_W/(m_K)": 1.02, "lattice_thermal_conductivity_at_300_K_by_Slack's_formula_in_W/(m_K)": 9.6}, "structure": {"cell": {"a": 8.062}, "sites": [["Ba", "8c", 0.25, 0.25, 0.25], ["Ni", "4a", 0, 0, 0], ["W", "4b", 0.5, 0.5, 0.5], ["O", "24e", 0.2596, 0, 0]], "relaxed_in": "optB86b-vdW", "starting_structure": "a measured one from the Crystallography Open Database"}, "notes_on_the_results": {"notes": ["Sound, from the elastic constants by VASP's optB86b-vdW: in a polycrystal 5.52 km/s lengthwise and 3.06 in shear, from a bulk modulus of 140 GPa, a shear modulus of 73.0 GPa and a density of 7.77 g/cm³. Its acoustic impedance is 42.9 MRayl.", "The three waves' speeds in km/s are 5.27, 3.32 and 3.32 along a. Over all directions they range from 2.72 to 5.72.", "Debye temperature: 430 K, from a mean speed of 3.40 km/s, which is over the single crystal's directions and weights the slowest waves most.", "Cahill's model gives 1.02 W/(m K) at 300 K for the conductivity that its lattice would have as a glass, which is roughly the least that it could have.", "Slack's formula gives 9.6 W/(m K) at 300 K, for 10 atoms in the primitive cell and a Grüneisen parameter of 1.64, which is only guessed from Poisson's ratio, 0.28. No scattering of phonons was calculated."]}, "run_times": {"this_calculation": ["The learned potential PET-OMat, finite-difference Hessian to precondition DFT's relaxation, 5 runs (20 atoms): 10 to 11 s each on 4 vCPUs (Intel Xeon), summing to 54 s.", "VASP, optB86b-vdW relaxation in a fixed cell for the elastic constants, 5 runs (20 atoms, 108 k-points, spin-polarised): from 7.9 min (2 steps) to 20 min (3 steps) on 32 vCPUs, summing to 77 min.", "Together these used 41 vCPU-hours."]}}